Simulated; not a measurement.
{"formula": "CrPd14Sn", "space_group": "P4/mmm", "property": "relaxed structure and formation energy", "method": {"name": "r²SCAN", "program": "dft", "known_error": "On magnetic metals in our tests, it missed measured formation enthalpies by 0.08 eV per atom and volumes by 2% on average. Its competing phases and elements may have used any of our builds. Put on one zero, their energies agreed within 0.13 meV per atom in nine of ten, but about one magnetic run in fifty ended in another state."}, "notes": ["A learned potential took the relaxation's first steps, and DFT finished it. No distortion of lower symmetry was looked for, except any that an order of spins or orbitals brings, so the crystal may be unstable against one.", "The values with spin–orbit coupling rest on a further run, with no atom moved and the spins started along c. All the others leave it out.", "The hull is built from a list of measured and predicted phases of these elements, in the same method. Most of those were relaxed by a learned potential and then loosely by DFT, which in a few left the potential's cell as it was.", "In our tests the cohesive energies of 22 transition metals missed by 0.4 eV per atom on average, and a compound carries its elements' errors in proportion.", "The states at the Fermi level are averaged over about 0.1 eV.", "A label such as Pd1 counts that element's sites, in the structure's order.", "Our list of phases has no other structure of this formula, so none was compared.", "r²SCAN puts the magnetic metals Cr, Fe and Co too low in energy beside many of their compounds, so one that has been made can seem unstable, most of all where that element is among its competing phases. In our tests, the formation energies of CoSb, Co₂P, Zr₂Co, HfCo₂, FeGe, FeSi and Cr₃Si lay about 0.1 to 0.2 eV per atom above measured ones, but those of Pt's alloys with Cr or Fe (CrPt₃, FePt, FePt₃ and Fe₃Pt) lay about as far below. r²SCAN puts grey tin, the reference for Sn, about 0.1 eV per atom too far below white tin, the metal (against the real difference in Mehl et al., arXiv:2010.07168). So a metal's formation energy can be about 0.1 eV too high for each Sn atom, as our fit to measured intermetallics also finds, with a wide scatter. That changes its energy above the hull only where elemental Sn is a competing phase.", "r²SCAN can give a metal moments that are too large, or that the real one lacks, and can choose the wrong order."], "caution": "Some of these results are doubtful; see the notes after them.", "structure": {"cell": {"a": 5.569, "c": 7.81}, "sites": [["Cr", "1a", 0, 0, 0], ["Pd", "1b", 0, 0, 0.5], ["Pd", "1d", 0.5, 0.5, 0.5], ["Pd", "2e", 0, 0.5, 0.5], ["Pd", "2f", 0, 0.5, 0], ["Pd", "8r", 0.248, 0.248, 0.2482], ["Sn", "1c", 0.5, 0.5, 0]], "relaxed_in": "r²SCAN", "before_relaxation": {"source": "a calculated one from the Alexandria database", "space_group": "P4/mmm", "cell": {"a": 5.638, "c": 7.817}, "sites": [["Cr", "1a", 0, 0, 0], ["Pd", "1b", 0, 0, 0.5], ["Pd", "1d", 0.5, 0.5, 0.5], ["Pd", "2e", 0, 0.5, 0.5], ["Pd", "2f", 0, 0.5, 0], ["Pd", "8r", 0.2472, 0.2472, 0.2476], ["Sn", "1c", 0.5, 0.5, 0]]}}, "values": {"formation_energy_eV_per_atom": -0.164, "energy_above_hull_meV_per_atom": 16, "cohesive_energy_eV_per_atom": 4.17, "band_gap_eV": 0.0, "states_at_fermi_level_per_eV_per_atom": 1.26, "unenhanced_sommerfeld_coefficient_mJ_per_K2_per_mol_of_atoms": 2.97, "density_g_per_cm3": 11.38, "volume_Å3_per_atom": 15.14, "magnetic_order": "ferromagnetic", "kind_of_order_is_decided_in_this_method": false, "net_moment_μB_per_formula_unit": 3.0, "formation_energy_with_spin_orbit_eV_per_atom": -0.163, "band_gap_with_spin_orbit_eV": 0.0, "states_at_fermi_level_with_spin_orbit_per_eV_per_atom": 1.25, "dimensions_of_bonding": 3, "is_polar": false, "nearest_neighbours_Å": {"Cr–Pd": 2.75, "Pd–Pd": 2.76, "Pd–Sn": 2.77}, "neighbours": {"Cr": "12 Pd (8 at 2.75 and 4 at 2.78 Å) [cuboctahedron]", "Pd1, Pd2 and Pd3": "12 Pd at 2.77 to 2.79 Å [cuboctahedron]", "Pd4": "8 Pd at 2.76 Å, 2 Cr at 2.78 Å and 2 Sn at 2.78 Å [cuboctahedron]", "Pd5": "1 Cr at 2.75 Å, 10 Pd at 2.76 to 2.81 Å and 1 Sn at 2.77 Å [cuboctahedron]", "Sn": "12 Pd (8 at 2.77 and 4 at 2.78 Å) [cuboctahedron]"}, "shortest_distances_of_other_pairs_Å": {"Cr–Sn": 3.94}, "lowest_mixture_of_other_formulas": [{"formula": "CrPd8", "space_group": "I4/mmm", "share_of_atoms": 0.506, "formation_energy_eV_per_atom": -0.078, "structure_is_from": "OQMD"}, {"formula": "Pd13Sn2", "space_group": "P-1", "share_of_atoms": 0.469, "formation_energy_eV_per_atom": -0.291, "structure_is_from": "OQMD"}, {"formula": "CrPd3", "space_group": "Pm-3m", "share_of_atoms": 0.025, "formation_energy_eV_per_atom": -0.161, "structure_is_from": "the Materials Project"}], "energy_above_that_mixture_meV_per_atom": 16}, "notes_on_the_results": {"notes": ["The formation energy is relative to antiferromagnetic bcc Cr, fcc Pd (ferromagnetic in r²SCAN, unlike the real metal; the moments lower that metal by about 10 meV per Pd atom) and grey Sn.", "The magnetic order is undecided, since the lowest states are too close to rank with confidence."]}, "run_times": {"relaxation_and_ground_state": ["The learned potential PET-OMat, first guess at the structure, which DFT may not use (16 atoms): 6 s on 4 vCPUs (AMD EPYC).", "r²SCAN single point, 4 runs (16 atoms, spin-polarised): from 23 s (36 k-points) to 39 s (192 k-points, light settings) on 4 vCPUs (Intel Xeon), summing to 2.2 min.", "r²SCAN single point, 9 runs (spin-polarised): from 13 s (16 atoms, 256 k-points, light settings) to 2.2 min (32 atoms, 432 k-points) on 16 vCPUs, summing to 8.5 min.", "r²SCAN relaxation, 2 runs (spin-polarised): 29 s (16 atoms, 150 k-points, 6 steps) and 3.5 min (32 atoms, 432 k-points, 4 steps) on 16 vCPUs (Intel Xeon).", "r²SCAN single point with band energies (16 atoms, 864 k-points, bands at 100 k-points, spin-polarised): 41 s on 16 vCPUs (AMD EPYC).", "r²SCAN single point with density of states (16 atoms, 72 k-points, 576-point k-mesh for the density of states, spin-polarised): 38 s on 16 vCPUs (Intel Xeon).", "r²SCAN+SOC single point with density of states (16 atoms, 72 k-points, 576-point k-mesh for the density of states): 69 s on 16 vCPUs (Intel Xeon).", "Together these used 4.1 vCPU-hours."]}}